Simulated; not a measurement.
{"formula": "Zr2Ru5SnSi2", "space_group": "P4/mbm", "property": "Mössbauer parameters", "of": {"nucleus": "119Sn"}, "method": {"name": "r²SCAN", "program": "dft", "known_error": "In our tests its isomer shifts missed 27 measured ones by 0.12 mm/s on average, and its splittings were typically a quarter off, and too large for tin(II)."}, "notes": ["The parameters are for atoms at rest. Velocities are for the γ ray of 23.87 keV. The splitting has the sign of eQVzz, for the excited level's tabulated quadrupole moment Q of −132 mb (Stone, IAEA, INDC(NDS)-0833, 2021).", "The isomer shift is against CaSnO₃ or SnO₂, from the density at the nucleus by a straight line that is fitted to the measured shifts of 27 sites. How well it ranks similar crystals hasn't been tested.", "Spin–orbit coupling is left out, which can move the gradients at and beside Sn. In our tests it moved some heavy elements' by next to nothing, and Bi's in Bi₂Se₃ by over half."], "structure": {"cell": {"a": 9.778, "c": 3.264}, "sites": [["Zr", "4g", 0.1741, 0.6741, 0], ["Ru", "2c", 0, 0.5, 0.5], ["Ru", "8j", 0.0707, 0.2122, 0.5], ["Sn", "2a", 0, 0, 0], ["Si", "4g", 0.3755, 0.8755, 0]], "relaxed_in": "r²SCAN", "starting_structure": "a calculated one from the Alexandria database"}, "values": {"sites": {"Sn": {"isomer_shift_mm_per_s": 1.3, "quadrupole_splitting_mm_per_s": -0.85, "Vzz_1e21_V_per_m2": 10.2, "asymmetry": 0, "Vzz_axis": "along c"}}}, "ground_state": {"method": "r²SCAN", "program": "dft", "energy_above_hull_meV_per_atom": 0, "magnetic_order": "none"}, "notes_on_the_results": {"notes": ["By Löwdin's projections, Sn's valence shell holds 1.23 s and 2.77 p electrons, of which the p orbital along the axis of Vzz holds 0.80 electrons, and the two across it 0.99 each on average. These counts move charge from anions to cations, so they compare only between sites with like neighbours, and to about 0.03 electron. In our tests an imbalance of under 0.2 electron followed the gradient poorly. In a few test crystals an s electron was worth about +3.6 mm/s of shift, and a p electron −0.4."]}, "run_times": {"this_property": ["r²SCAN single point with electric field gradients, 2 runs (20 atoms): 7 s (288 k-points) and 29 s (600 k-points) on 16 vCPUs.", "r²SCAN single point (20 atoms, 288 k-points): 25 s on 16 vCPUs (Intel Xeon).", "Together these used 16 vCPU-minutes."]}}